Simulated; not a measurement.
{"conductor": "Ru (hcp)", "boundary": "(10-11)[1-210] symmetric tilt boundary", "disorientation_deg": 58, "guest": "B", "series": ["The resistance that guests add to the (10-11)[1-210] symmetric tilt boundary of Ru (hcp)", "The resistance that B adds to conductors' grain boundaries"], "method": "Landauer transmission at zero bias between two semi-infinite perfect crystals, from plane-wave PAW DFT in our DFT code, in r²SCAN, PBEsol and LAK (the meta-GGA of Lebeda, Aschebrock and Kümmel), all on one structure. The junction's potential comes from a slab of 47 atoms, with about 15 Å or more of each crystal, k-points that span 38 Å or more, a Gaussian smearing of 0.1 eV and no search for lower electronic states. Each crystal's potential comes from a bulk run of its own. The plane waves fade out smoothly around 450 eV in r²SCAN, 360 eV in PBEsol and 570 eV in LAK. The conductance per area, G, is averaged over the electrons' energies at 300 K, with the atoms at rest, and is summed over 1,464 inequivalent k-points in r²SCAN, which the program refined. With G₁ and G₂ the perfect crystals' ballistic conductances, the specific resistance is 1/G − (1/G₁ + 1/G₂)/2, a formula that takes the arriving electrons' directions to be randomised. 1 fΩ m² is 10⁻¹⁵ Ω m². Those sizes and methods are of the cell with 7.6 guests per nm². The clean boundary has the same cutoffs, in its own repeat.", "structure_found_by": "The clean boundary is flat, ordered and at 0 K. 1,969 trials on interatomic potentials, ranked by the learned potential PET-MAD, proposed its forms. r²SCAN relaxed the best in a periodic bicrystal, whose boundaries are about 14 Å apart, and this is the lowest that ended soundly, or the simplest that ties with it. It was then set between two perfect crystals at r²SCAN's lattice, which were held at the offset of that bicrystal's grains, and r²SCAN relaxed the 19 Å between them again, in a slab with about 7 Å or more of each. At 1.52 guests per nm², a learned potential proposed the guest's sites, r²SCAN relaxed 7 of them, and the lowest sound one was taken. Each denser cell starts from that site in a smaller repeat, with no new search, so it needn't be the lowest form at its coverage, and whether it would form wasn't calculated. Every cell was relaxed as a bicrystal with guests at one of its two boundaries, whose grains could part and slide, and then between perfect crystals as the clean one was. The guests are an ordered array, and not a random one. The dilute guest had no moment over 0.1 μB, so no cell has spin.", "tests": "On 15 ordered grain boundaries in 11 conductors, 25 Å of each crystal in the slab changed the resistance by at most 0.5%. Relaxing a region about 10 Å thicker around each of those boundaries changed its resistance by at most 2%. As a second code, SIESTA with TBtrans repeated 200 of our smaller ordered boundaries in PBEsol, on the same structures and by the same formula. Of those, 95 had a guest, and 183 were drawn at random. It gave no result on 2 more. Our DFT code's whole resistance differed from SIESTA's by a median 1.3%, and by at most 20%. In seven null tests, in which the guest was the host's own atom in a shaken supercell, the resistance came within 1.5% of the clean boundary's, and our margin for a real change is twice that. Without the refined run, what the guests add in the main method moved by a median 0.2% of the clean boundary's resistance, and by at most 3%, in 51 cells of 19 cases. A null test at copper's coherent twin was then 3.6% off, so without that run the margin is 7% at a boundary that reflects under a tenth.", "lab_check": "We found no usable measurement of what a known amount of an impurity adds to a boundary's resistance. On elemental metals' clean boundaries this method missed its lab check, as in earlier studies, since real polycrystals resisted up to several times as much.", "the_dilute_site": {"about": "In r²SCAN, PBEsol and RPBE, on r²SCAN's structures, scaled to each method's lattice, at a fixed length and at 0 K. A negative energy favours the boundary over the guest's lowest site in the bulk. In 20 tests, twice the area moved such an energy by about 0.04 eV on average (3 to 6% of the mean size), and by 0.2 eV at most. The lab check above isn't of these energies.", "sort": "an added atom", "distance_from_the_boundary's_plane_A": 1.78, "segregation_energy_eV": {"r²SCAN": -0.52, "PBEsol": -0.54, "RPBE": -0.46}}, "by_coverage": [{"guests_per_nm2": 1.52, "guests'_spacing_along_their_rows_and_between_those_A": [8.3, 7.9], "doubts": ["Some of these results are doubtful; see the notes after them."], "results": {"r²SCAN": {"specific_resistance_fOhm_m2": 0.387, "conductance_per_fOhm_m2": 0.9969, "perfect_crystal's_ballistic_conductance_per_fOhm_m2": 1.62, "percent_of_channels_reflected": 38.6, "program's_estimate_of_the_k_sum's_error_in_the_conductance_percent": 0.8}, "PBEsol": {"specific_resistance_fOhm_m2": 0.386, "conductance_per_fOhm_m2": 0.995, "perfect_crystal's_ballistic_conductance_per_fOhm_m2": 1.62, "percent_of_channels_reflected": 38.4, "program's_estimate_of_the_k_sum's_error_in_the_conductance_percent": 0.8}, "LAK": {"specific_resistance_fOhm_m2": 0.393, "conductance_per_fOhm_m2": 0.9932, "perfect_crystal's_ballistic_conductance_per_fOhm_m2": 1.63, "percent_of_channels_reflected": 39.0, "program's_estimate_of_the_k_sum's_error_in_the_conductance_percent": 0.8}}, "clean_boundary's_specific_resistance_fOhm_m2": {"r²SCAN": 0.284, "PBEsol": 0.284, "LAK": 0.288}, "added_resistance_fOhm_m2": {"r²SCAN": 0.103, "PBEsol": 0.103, "LAK": 0.105}, "added_as_percent_of_the_clean": {"r²SCAN": 36, "PBEsol": 36, "LAK": 36}, "agreement": "All 3 methods with a value have it raise the resistance, by 36%.", "in_r²SCAN": {"guest's_neighbours_within_1.25_times_its_shortest_bonds_A": {"Ru": [2.02, 2.02, 2.04, 2.04, 2.05, 2.26]}, "widening_over_the_clean_boundary_A": 0.07, "grains'_slide_from_the_start_A": 0.02, "largest_change_in_a_distance_under_3.5_A_from_the_start_A": 0.02, "guest's_Bader_charge_e": -0.08}, "notes_on_the_results": {"doubts": ["In r²SCAN and PBEsol and LAK this cell or the clean one lacks the second, refined self-consistent run, so their difference is less sure."]}}, {"guests_per_nm2": 2.53, "guests'_spacing_along_their_rows_and_between_those_A": [6.3, 6.2], "doubts": ["Some of these results are doubtful; see the notes after them."], "results": {"r²SCAN": {"specific_resistance_fOhm_m2": 0.455, "conductance_per_fOhm_m2": 0.9337, "perfect_crystal's_ballistic_conductance_per_fOhm_m2": 1.62, "percent_of_channels_reflected": 42.5, "program's_estimate_of_the_k_sum's_error_in_the_conductance_percent": 0.7}, "PBEsol": {"specific_resistance_fOhm_m2": 0.456, "conductance_per_fOhm_m2": 0.9301, "perfect_crystal's_ballistic_conductance_per_fOhm_m2": 1.62, "percent_of_channels_reflected": 42.4, "program's_estimate_of_the_k_sum's_error_in_the_conductance_percent": 0.8}, "LAK": {"specific_resistance_fOhm_m2": 0.46, "conductance_per_fOhm_m2": 0.9312, "perfect_crystal's_ballistic_conductance_per_fOhm_m2": 1.63, "percent_of_channels_reflected": 42.8, "program's_estimate_of_the_k_sum's_error_in_the_conductance_percent": 0.7}}, "clean_boundary's_specific_resistance_fOhm_m2": {"r²SCAN": 0.284, "PBEsol": 0.284, "LAK": 0.288}, "added_resistance_fOhm_m2": {"r²SCAN": 0.171, "PBEsol": 0.172, "LAK": 0.172}, "added_as_percent_of_the_clean": {"r²SCAN": 60, "PBEsol": 61, "LAK": 60}, "agreement": "All 3 methods with a value have it raise the resistance, by 60% to 61%.", "in_r²SCAN": {"guest's_neighbours_within_1.25_times_its_shortest_bonds_A": {"Ru": [2.0, 2.0, 2.0, 2.07, 2.07, 2.46]}, "widening_over_the_clean_boundary_A": 0.14, "grains'_slide_from_the_start_A": 0.14, "largest_change_in_a_distance_under_3.5_A_from_the_start_A": 0.49, "guest's_Bader_charge_e": 0.03}, "notes_on_the_results": {"doubts": ["In r²SCAN and PBEsol and LAK this cell or the clean one lacks the second, refined self-consistent run, so their difference is less sure."]}}, {"guests_per_nm2": 7.6, "guests'_spacing_along_their_rows_and_between_those_A": [2.7, 4.9], "doubts": ["Some of these results are doubtful; see the notes after them."], "results": {"r²SCAN": {"specific_resistance_fOhm_m2": 0.539, "conductance_per_fOhm_m2": 0.8658, "perfect_crystal's_ballistic_conductance_per_fOhm_m2": 1.62, "percent_of_channels_reflected": 46.6, "program's_estimate_of_the_k_sum's_error_in_the_conductance_percent": 0.5}, "PBEsol": {"specific_resistance_fOhm_m2": 0.534, "conductance_per_fOhm_m2": 0.8677, "perfect_crystal's_ballistic_conductance_per_fOhm_m2": 1.62, "percent_of_channels_reflected": 46.3, "program's_estimate_of_the_k_sum's_error_in_the_conductance_percent": 0.6}, "LAK": {"specific_resistance_fOhm_m2": 0.547, "conductance_per_fOhm_m2": 0.8608, "perfect_crystal's_ballistic_conductance_per_fOhm_m2": 1.63, "percent_of_channels_reflected": 47.1, "program's_estimate_of_the_k_sum's_error_in_the_conductance_percent": 0.5}}, "clean_boundary's_specific_resistance_fOhm_m2": {"r²SCAN": 0.284, "PBEsol": 0.284, "LAK": 0.288}, "added_resistance_fOhm_m2": {"r²SCAN": 0.254, "PBEsol": 0.25, "LAK": 0.259}, "added_as_percent_of_the_clean": {"r²SCAN": 89, "PBEsol": 88, "LAK": 90}, "agreement": "All 3 methods with a value have it raise the resistance, by 88% to 90%.", "in_r²SCAN": {"guest's_neighbours_within_1.25_times_its_shortest_bonds_A": {"Ru": [2.02, 2.09, 2.09, 2.28, 2.28, 2.32, 2.32]}, "widening_over_the_clean_boundary_A": 0.46, "grains'_slide_from_the_start_A": 0.71, "largest_change_in_a_distance_under_3.5_A_from_the_start_A": 0.9, "guest's_Bader_charge_e": -0.02}, "notes_on_the_results": {"doubts": ["From its start at the searched site the grains slid by 0.7 Å, and neighbours' distances changed by up to 0.9 Å. So the boundary has changed its form, and the added resistance includes that.", "In r²SCAN and PBEsol and LAK this cell or the clean one lacks the second, refined self-consistent run, so their difference is less sure."]}}], "the_boundary": {"about": "In r²SCAN, for the clean boundary in the periodic bicrystal. A bond joins atoms within 3.24 Å. An atom is disturbed if its neighbours lie, as a root mean square, over a tenth of the shortest bond from their places in either grain.", "lattice_constants_A": [2.704, 2.704, 4.262], "energy_J_m2": 0.591, "excess_volume_A3_per_A2": 0.06, "repeat's_area_A2": 13.2, "the_boundary's_plane_is": "a mirror", "disturbed_atoms_per_nm2": 15.2, "net_bonds_missing_per_nm2": 0.0, "shortest_distances_A": {"bicrystal": {"Ru–Ru": 2.53}, "bulk": {"Ru–Ru": 2.64}}}, "structure_at_7.6_guests_per_nm2": {"guest's_place_among_the_atoms_between_counted_from_0": 10, "repeat_in_the_plane_A": [[2.7041, 0.0, 0.0], [-1.352, 4.8633, 0.0]], "lower_crystal": {"fills_the_heights_below_A": 5.197, "vectors_A": [[-2.7041, 0.0, 0.0], [-1.3521, -4.8633, 0.0], [1.352, 1.1277, 2.0524]], "atoms_A": [["Ru", 2.025, 0.743, 6.394], ["Ru", 3.377, -0.749, 8.105]]}, "atoms_between_A": [["Ru", 0.673, 2.989, 6.049], ["Ru", 2.025, 0.745, 6.395], ["Ru", -0.679, 4.123, 8.109], ["Ru", 0.673, 1.877, 8.445], ["Ru", 2.025, 0.383, 10.147], ["Ru", -0.679, 3.007, 10.495], ["Ru", 0.673, 1.523, 12.219], ["Ru", 0.673, 4.168, 12.554], ["Ru", -0.679, 2.623, 14.193], ["Ru", 0.674, 0.287, 14.689], ["B", 2.026, 1.673, 15.973], ["Ru", 0.674, 3.407, 16.561], ["Ru", 0.674, 0.753, 17.282], ["Ru", 2.026, 2.331, 18.883], ["Ru", 0.674, 4.536, 19.26], ["Ru", 0.674, 1.182, 20.934], ["Ru", -0.678, 3.417, 21.287], ["Ru", 2.026, 0.043, 22.991], ["Ru", 0.674, 2.286, 23.337]], "upper_crystal": {"fills_the_heights_above_A": 24.189, "vectors_A": [[2.7041, 0.0, 0.0], [1.3521, 4.8633, 0.0], [-1.352, -1.1277, 2.0524]], "atoms_A": [["Ru", -0.678, 3.411, 21.282], ["Ru", -2.03, 4.903, 22.992]]}}, "run_times": ["r²SCAN relaxation between two leads, in our DFT code, 2 runs (30 to 31 atoms): 27 to 114 s each on 16 vCPUs (AMD EPYC, Intel Xeon).", "r²SCAN relaxation of a bicrystal and its third vector, in our DFT code, 2 runs (85 to 141 atoms): 109 to 242 s each on 32 vCPUs (AMD EPYC, Intel Xeon).", "r²SCAN relaxation of a bicrystal and its third vector, in our DFT code, 2 runs (84 to 140 atoms): 11 to 19 s each on one H200.", "r²SCAN relaxation between two leads, in our DFT code, 2 runs (91 to 151 atoms): 100 to 182 s each on 32 vCPUs (AMD EPYC).", "r²SCAN transmission in our DFT code, 2 runs (139 to 231 atoms): 2,493 to 4,405 s each on 32 vCPUs (AMD EPYC 9755, Intel Xeon).", "PBEsol transmission in our DFT code, 2 runs (139 to 231 atoms): 942 to 2,012 s each on 32 vCPUs (AMD EPYC).", "LAK transmission in our DFT code, 2 runs (139 to 231 atoms): 1,404 to 5,888 s each on 32 vCPUs (AMD EPYC, AMD EPYC 9755).", "r²SCAN transmission in our DFT code, 2 runs (46 to 47 atoms): 549 to 617 s each on 16 vCPUs (AMD EPYC, Intel Xeon).", "PBEsol transmission in our DFT code, 2 runs (46 to 47 atoms): 540 to 1,254 s each on 16 vCPUs (AMD EPYC).", "LAK transmission in our DFT code, 2 runs (46 to 47 atoms): 641 to 2,440 s each on 16 vCPUs (Intel Xeon).", "r²SCAN relaxation of a bicrystal and its third vector, in our DFT code, 2 runs (28 to 29 atoms): 25 to 66 s each on 16 vCPUs (AMD EPYC)."]}